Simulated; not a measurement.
{"formula": "Cu3CoS4", "space_group": "P-43m", "property": "orbital make-up of the electronic states", "method": {"name": "r²SCAN, with Löwdin's projections of the states", "program": "our DFT code", "known_error": "In our tests on 61 crystals, our DFT code and VASP agreed within 0.05 eV on a centre and 1 point on a share nine times in ten, but another choice of orbitals often changes a share by 10 to 60% of itself, and typically moves a centre by 0.1 eV, or by 0.3 for an early metal's d and 0.7 for a metal's p."}, "notes": ["Our DFT code projects the states on free atoms' orbitals, made orthogonal by Löwdin's method, and our own script averages over energy, so counts and shares are approximate.", "A shell's centre is the mean energy of the middle 80% of its filled states, over all its element's atoms, and its marks are the means around their 10% and 90% points. Its count includes its share of the bonds, so a formally empty shell has one too.", "Energies are from the Fermi level, and states are counted down to −12 eV, or −17 for S 3p. A shell may have gaps between its marks, so its centre is a mean and needn't be a level. Weight in a distant band can pull a mark far out, and the centre too.", "Densities of states are of both spins, and are converged to about 5%, except beside narrow peaks and in dips. Those at the Fermi level are averaged over about 0.1 eV, so beside a steep edge they take in its tail.", "The rest of the states lies in shells that aren't named, such as most elements' outer s, or in no orbital, as between the atoms. Most metals' empty p shells aren't projected on, so their neighbours' counts and shares take in part of that weight.", "The remaining notes are on the crystal's structure and ground state.", "Without a U, r²SCAN can turn an insulating sulfide or selenide with moments into a metal, as r²SCAN did GaV₄S₈ in our tests, though most such metals had no gap in HSE06 either.", "r²SCAN can give a metal moments that are too large, or that the real one lacks, and can choose the wrong order."], "caution": "The crystal's structure or ground state is in some doubt; see the notes after the results.", "structure": {"cell": {"a": 5.277}, "sites": [["Cu", "3c", 0, 0.5, 0.5], ["Co", "1b", 0.5, 0.5, 0.5], ["S", "4e", 0.2549, 0.2549, 0.2549]], "relaxed_in": "r²SCAN", "starting_structure": "a calculated one from the Alexandria database"}, "values": {"filled_shells": {"Cu 3d": {"electrons_per_atom": 9.5, "centre_eV": -2.82, "lower_mark_eV": -4.6, "upper_mark_eV": -1.2}, "Co 3d": {"electrons_per_atom": 7.5, "centre_eV": -3.47, "lower_mark_eV": -5.6, "upper_mark_eV": -1.0}, "S 3p": {"electrons_per_atom": 4.7, "centre_eV": -3.65, "lower_mark_eV": -5.7, "upper_mark_eV": -0.6}}, "states_at_the_fermi_level_per_eV_per_atom": 0.43, "mean_states_per_eV_per_atom_in_ranges_from_the_fermi_level": {"−1.5 to 0 eV": 0.79, "−0.3 to 0 eV": 0.8, "0 to 0.3 eV": 0.35, "0 to 1.5 eV": 0.5}, "shares_at_the_fermi_level_percent": {"S 3p": 56, "Cu 3d": 27, "Co 3d": 13, "the rest": 4}, "states_at_the_fermi_level_per_eV_per_atom_of_its_element": {"Cu 3d": 0.31, "Co 3d": 0.45, "S 3p": 0.49}}, "ground_state": {"method": "r²SCAN", "program": "our DFT code", "energy_above_hull_meV_per_atom": 107, "magnetic_order": "antiferromagnetic"}, "notes_on_the_results": {"notes": ["Within 1.5 eV of the Fermi level the density of states, per eV and atom and averaged over about 0.1 eV, is highest (1.06) at +0.85 eV. It stays above half of that from +0.48 to +1.13 eV. Within 1.5 eV of the Fermi level it is lowest (0.000) at the upper end of that range.", "The remaining notes are on the crystal's structure and ground state.", "Another structure of this formula, one built by analogy in space group I-42m, lies 69 meV per atom below the crystal.", "The Co ions lie on a symmetry axis and, by a rough count from the net moment, may have their d level partly filled, and no run started from a Jahn–Teller distortion that alternates from ion to ion. So r²SCAN could have missed a gap that needs such a distortion, or an order of the orbitals or charges.", "In its magnetic order, a distortion strains the crystal by up to 2.0%, which is averaged out in the structure that is given."]}, "run_times": {"this_property": ["Our DFT code, r²SCAN single point with density of states (16 atoms, 196 k-points, 1,014-point k-mesh for the density of states, spin-polarised): 91 s on 16 vCPUs (Intel Xeon)."]}}